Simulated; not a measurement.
{"formula": "NaScIn2F6", "space_group": "R3m", "property": "relaxed structure and formation energy", "method": {"name": "r²SCAN", "program": "dft", "known_error": "On oxides and halides in our tests, it missed measured formation enthalpies by 0.07 eV per atom and volumes by 1% on average. Its competing phases and elements may have used any of our builds. Put on one zero, their energies agreed within 0.13 meV per atom in nine of ten, but about one magnetic run in fifty ended in another state."}, "notes": ["The hull is built from a list of measured and predicted phases of these elements, in the same method. Most of those were relaxed by a learned potential and then loosely by DFT, which in a few left the potential's cell as it was.", "In our tests the cohesive energies of 22 transition metals missed by 0.4 eV per atom on average, and a compound carries its elements' errors in proportion.", "A label such as In1 counts that element's sites, in the structure's order.", "The formation energy is relative to bcc Na, hcp Sc (ferromagnetic in r²SCAN, unlike the real metal; the moments lower that metal by about 40 meV per Sc atom), tetragonal In and F₂ molecules.", "Our list of phases has no other structure of this formula, so none was compared.", "The gap of a halide in r²SCAN is typically 25 to 35% too narrow, by our tests."], "structure": {"cell": {"a": 6.123, "c": 14.894}, "sites": [["Na", "3a", 0, 0, 0], ["Sc", "3a", 0, 0, 0.4951], ["In", "3a", 0, 0, 0.2701], ["In", "3a", 0, 0, 0.7691], ["F", "9b", 0.165, 0.835, 0.5622], ["F", "9b", 0.1868, 0.8132, 0.0727]], "relaxed_in": "r²SCAN", "before_relaxation": {"source": "a calculated one from the Alexandria database", "space_group": "R3", "cell": {"a": 6.198, "c": 15.193}, "sites": [["Na", "3a", 0, 0, 0], ["Sc", "3a", 0, 0, 0.4962], ["In", "3a", 0, 0, 0.2687], ["In", "3a", 0, 0, 0.7661], ["F", "9b", 0.0116, 0.4975, 0.2333], ["F", "9b", 0.1742, 0.805, 0.0771]]}}, "values": {"formation_energy_eV_per_atom": -3.009, "energy_above_hull_meV_per_atom": 60, "cohesive_energy_eV_per_atom": 4.53, "band_gap_eV": 3.53, "gap_is_direct": true, "least_direct_gap_eV": 3.53, "density_g_per_cm3": 4.24, "volume_Å3_per_atom": 16.12, "magnetic_order": "none", "dimensions_of_bonding": 3, "is_polar": true, "nearest_neighbours_Å": {"Sc–F": 2.02, "Na–F": 2.26, "In–F": 2.55}, "neighbours": {"Na": "6 F (3 at 2.26 and 3 at 2.37 Å) [NaF₆ octahedron, angles 82 to 99°]", "Sc": "6 F (3 at 2.02 and 3 at 2.04 Å) [ScF₆ octahedron, angles 82 to 98°]", "In1": "3 F at 2.55 Å [InF₃, with angles of 64°]", "In2": "9 F (3 at 2.59 and 6 at 3.10 Å) [3 more F at 3.54 Å]", "F1": "1 Sc at 2.02 Å, 1 Na at 2.37 Å and 1 In at 2.59 Å", "F2": "1 Sc at 2.04 Å, 1 Na at 2.26 Å and 3 In (1 at 2.55 and 2 at 3.10 Å)"}, "shortest_distances_of_other_pairs_Å": {"Sc–In": 3.35, "Na–In": 3.44}, "lowest_mixture_of_other_formulas": [{"formula": "NaScF4", "space_group": "P3_1", "share_of_atoms": 0.6, "formation_energy_eV_per_atom": -3.865}, {"formula": "InF2", "space_group": "C2/c", "share_of_atoms": 0.3, "formation_energy_eV_per_atom": -2.498, "structure_is_from": "Alexandria"}, {"formula": "In", "share_of_atoms": 0.1}], "energy_above_that_mixture_meV_per_atom": 60}, "notes_on_the_results": {"notes": ["DFT reaches this structure both by itself and after a learned potential has taken the relaxation's first steps. No distortion of lower symmetry was looked for, except any that an order of spins or orbitals brings, so the crystal may be unstable against one.", "The crystal's relaxation began in space group R3 with 10 atoms in the primitive cell, and ended within 0.03 Å of the higher symmetry of space group R3m.", "Through its 6 F, Na shares a face with 1 In, edges with 3 In, and corners with 6 Sc and 3 In. Through its 6 F, Sc shares faces with 4 In, and corners with 6 Na. Through its 3 F, In1 shares a face with 1 Sc, edges with 3 In, and corners with 3 Na. Through its 9 F, In2 shares faces with 1 Na and 3 Sc, edges with 3 Na and 3 In, and corners with 6 In.", "No moments survive from a start with parallel spins.", "The band gap is direct, at the zone-boundary point k = (0, 0.5, 1). Here k is in the reciprocal axes of the conventional cell."]}, "run_times": {"relaxation_and_ground_state": ["The learned potential PET-MAD, first guess at the structure, which DFT may not use (10 atoms): 9 s on 4 vCPUs (AMD EPYC).", "r²SCAN single point, 2 runs (10 atoms, 4×4×4 k-mesh, spin-polarised): 13 to 14 s each on 4 vCPUs (Intel Xeon).", "r²SCAN relaxation, 2 runs (10 atoms): 19 s (50 k-points, 5 steps) and 22 s (4×4×4 k-mesh, 8 steps) on 4 vCPUs (Intel Xeon).", "r²SCAN relaxation (10 atoms, 6×6×6 k-mesh, 2 steps): 7 s on 16 vCPUs (Intel Xeon).", "r²SCAN single point with band energies, 3 runs (10 atoms, 4×4×4 k-mesh): from 9 s (bands at 15 k-points) to 18 s (bands at 80 k-points) on 4 vCPUs (Intel Xeon), summing to 39 s.", "Together these used 9.6 vCPU-minutes."]}}